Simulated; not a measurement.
{"property": "XPS core-level shifts at a defect", "host": "rutile GeO₂", "formula": "GeO2", "space_group": "P4_2/mnm", "defect": "Al on a site of Ge", "symbol": "Al_Ge(-1)", "charge": -1, "series": ["Core-level shifts of the host's atoms around a guest on a site of Ge in rutile GeO₂"], "method": "Every value is calculated by DFT, and not measured, in the plane-wave PAW program VASP 6.6.1. The cell has 144 sites, on a lattice from r²SCAN in our DFT code, with one mean-value k-point, a cutoff of 410 eV, a finer grid for the density than usual and the PAW files Al_GW, Ge_d_GW and O. The start is the lowest state of this charge in an earlier search of many sites, shapes and spins, in r²SCAN and HSE06. Its relaxation is in the meta-GGA r²SCAN, as a closed shell. That state's bonds, charges and core levels are used to choose at most three atoms, within 5.5 Å of the defect. On that structure, r²SCAN, the screened hybrid HSE06 and the GGA PBEsol give each one's binding energy as the difference of two total energies (ΔSCF), without and with a whole core hole. Its electron leaves the cell, the valence electrons relax, and the atoms and the other core electrons are held. The hole has no spin, and there is no spin–orbit coupling. Such an energy holds a constant of the PAW file, so only its shift is given, from a reference in the same supercell. Our own code aligns each cell with the perfect one by its far atoms' core levels, and takes out the potential of a charged defect's images, as Kumagai and Oba's point charges (Phys. Rev. B 89, 195205) in the crystal's calculated static permittivity. Bader charges are from critic2, with the smooth valence density summed in the whole density's basins, so they can differ from all-electron ones. The warm-ups start from neutral atoms' density, which in a charged cell draws a harmless warning from VASP's mixer (BRMIX).", "definitions": "A positive shift is to a higher binding energy. It's that between two peaks of one sample, with one Fermi level, in the limit of few defects. A defect that moves the Fermi level also moves all the peaks together, which isn't counted. A charged defect's own potential is counted, with no screening by free carriers or by a nearby defect of the other sign. The initial-state part is from the Kohn–Sham core level in the ground state, and the screening part is the rest, which is negative where the electrons screen the hole better than at the reference. The final state is the one that an SCF with a closed shell reached, and there are no satellites, widths or intensities. Few atoms lie beside a dilute defect, so a shift doesn't show that its peak could be seen. A small v is a vacancy.", "lab_check": "This method missed its lab check, whose mark was a mean miss of 25%. On 36 shifts of a host's atom with one or two known bonds changed, r²SCAN's mean miss was 0.63 eV, or 56% of the measured shifts' mean size (59% in HSE06 and 52% in PBEsol). Of the 34 that were measured at 0.3 eV or more, it gave 33 the right sign and 1 almost no shift, but it gave the smaller shift of Si–H in silicon the wrong sign. All are lines of O, C, Si, Ge or As, so no metal's line was checked, and none was measured at a lone defect in a bulk crystal. They are of the same bond at a surface, at an interface or in a film, where its strain, screening and charge differ. Our shift was too large in 13 of the 14 where our defect was charged (mostly O–H), and too small in 15 of the 22 where it was neutral. On 6 shifts between two forms of a guest, mostly in heavily doped or implanted samples, r²SCAN's mean miss was 2.55 eV (89%), with every sign right. Most of that miss is from two shifts in SiO₂ between forms of opposite charge, which it made about 2.5 times too large.", "known_error": "In our tests in r²SCAN, a cell about twice as large moved 35 shifts at 16 charged defects by a mean 0.02 eV (1.5% of their mean size) and at most 0.08, and 12 shifts at 6 neutral ones by a mean 0.04 eV (6%) and at most 0.15, at a deep defect in silicon. A cutoff of 600 eV with harder PAW files for the light elements moved 20 shifts by a mean 0.01 eV (0.7%). Like atoms' core levels in the perfect cells differ by up to 0.04 eV, and mostly by under 0.01, so a shift of under 0.1 eV means little. Searching 61 defects again, with three times the random moves, found a lower state at 7 of their 183 stable charges (4%).", "notes": ["Al's own line isn't given, as this defect is the reference for Al's other forms in this crystal."], "lines": [{"line": "O 1s", "atom": "O5", "which": "the O whose bonds the defect changes most, or one of several such, which is on or near a site of its own, 1.9 Å from the nearest part of the defect", "neighbours_in_r²SCAN": "2 Ge at 1.85 to 1.86 Å and 1 Al at 1.88 Å", "Bader_charge_in_r²SCAN_e": -1.39, "against": "the line of O in the perfect crystal", "shift_eV": {"r²SCAN": -0.71, "HSE06": -0.73, "PBEsol": -0.68}, "agreement_between_methods": "The three methods agree on the sign. They span 0.05 eV, or 7% of their mean size.", "parts_in_r²SCAN_eV": {"initial_state": -0.93, "screening": 0.22}, "alignment_and_images_included_in_r²SCAN_eV": -0.26, "reference_sites_in_r²SCAN": [{"neighbours": "3 Ge at 1.88 to 1.91 Å", "Bader_charge_e": -1.29}]}, {"line": "Ge 2p", "atom": "Ge9", "which": "of the Ge at and around the defect, the one with the largest initial-state shift, which is on or near a site of its own, 2.8 Å from the nearest part of the defect", "neighbours_in_r²SCAN": "6 O at 1.85 to 1.91 Å", "Bader_charge_in_r²SCAN_e": 2.58, "against": "the line of Ge in the perfect crystal", "shift_eV": {"r²SCAN": -0.42, "HSE06": -0.43, "PBEsol": -0.41}, "agreement_between_methods": "The three methods agree on the sign. They span 0.02 eV, or 5% of their mean size.", "parts_in_r²SCAN_eV": {"initial_state": -0.45, "screening": 0.03}, "alignment_and_images_included_in_r²SCAN_eV": -0.25, "reference_sites_in_r²SCAN": [{"neighbours": "6 O at 1.88 to 1.91 Å", "Bader_charge_e": 2.58}]}], "structure_in_r²SCAN": {"shape": "One Al lies on a 6-fold site of Ge, with 6 O at 1.88 to 1.92 Å.", "largest_force_eV_per_Å": 0.03, "triplet_above_the_closed_shell_at_this_structure_and_k_point_eV": 3.28, "nearest_and_most_shifted_atoms": {"columns": "atom, x, y and z (Å from the defect's middle), Bader charge (e), and initial-state shift (eV; Ge 2p and O 1s) from its own site in the perfect crystal, or for one of the defect's own atoms from its reference", "rows": ["Al1 0.000 0.000 0.000 +2.54 –", "O2 -0.860 -0.858 1.434 -1.39 -0.93", "O3 0.859 0.860 -1.434 -1.39 -0.93", "O4 0.859 0.860 1.434 -1.39 -0.93", "O5 -0.859 -0.860 -1.434 -1.39 -0.93", "O6 1.357 -1.356 0.000 -1.36 -0.81", "O7 -1.357 1.357 0.000 -1.36 -0.81", "Ge8 0.000 0.001 2.833 +2.58 -0.45", "Ge9 0.000 0.000 -2.833 +2.58 -0.45", "O10 3.070 1.353 0.000 -1.29 -0.30", "O11 -1.353 -3.070 0.000 -1.29 -0.30", "O12 -3.071 -1.352 0.000 -1.29 -0.30", "O13 1.352 3.071 0.000 -1.29 -0.30", "Ge14 2.177 2.178 -1.436 +2.58 -0.34", "Ge15 2.177 2.179 1.436 +2.58 -0.34", "Ge16 -2.179 -2.177 1.436 +2.58 -0.34"]}, "primitive_cell_Å": ["0.0000 0.0000 2.8701", "4.4116 0.0000 0.0000", "0.0000 4.4116 0.0000"], "supercell_matrix": [[3, 0, 2], [-3, 2, 0], [-3, 0, 2]], "nearest_image_Å": 12.3}, "run_times": ["r²SCAN relaxation in VASP, with core levels and a triplet's single point (144 atoms): 725 s on 16 vCPUs (Intel Xeon).", "r²SCAN relaxation of the perfect cell in VASP, with core levels (144 atoms): 446 s on 16 vCPUs (AMD EPYC).", "r²SCAN single point in VASP, and its Bader charges in critic2, 2 runs (144 atoms): 378 to 471 s each on 16 vCPUs (AMD EPYC).", "r²SCAN single points without a core hole and with each, in VASP, from a semilocal warm-up, 3 runs (144 atoms): 334 to 923 s each on 16 vCPUs (AMD EPYC, Intel Xeon).", "HSE06 single point without a core hole, in VASP, from a semilocal warm-up, 2 runs (144 atoms): 1,291 to 1,376 s each on 16 vCPUs (AMD EPYC).", "HSE06 single point with a core hole, in VASP, from a semilocal warm-up, 4 runs (144 atoms): 765 to 1,943 s each on 16 vCPUs (AMD EPYC, Intel Xeon).", "PBEsol single points without a core hole and with each, in VASP, from a semilocal warm-up, 3 runs (144 atoms): 226 to 519 s each on 16 vCPUs (AMD EPYC).", "PBEsol single point without a core hole, in VASP, from a semilocal warm-up (144 atoms): 263 s on 16 vCPUs (AMD EPYC)."]}